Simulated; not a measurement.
{"film": "amorphous In–Ga–Zn oxide (In:Ga:Zn = 1:2:1)", "defect": "an oxygen vacancy", "method": "Plane-wave PAW DFT in VASP 6.6.1, with the potentials In_d, Ga_d_GW, Zn, O and H, at 450 eV, in a periodic amorphous cell of about 72 metal atoms, made self-consistent at the one k-point (¼, ¼, ¼). Each run begins with a rough one in PBEsol, which in a charged cell gives a BRMIX warning, as it starts from neutral atoms. Every run is a single point at a structure that r²SCAN relaxed in our DFT code, in a cell that a learned potential had quenched. A defect's structure is a minimum from a search about one site. It needn't be the lowest there, nor its charge the stable one. The cell has one defect for about 100 O, and a uniform background cancels any charge. Its O are matched to the perfect film's by the least movement, which also names any vacant site, and a distance from the defect is from the nearest of that site and its H. r²SCAN and LAK are meta-GGAs, and HSE06 is a screened hybrid. A shift is a core electron's binding energy, as XPS sees it, less its element's mean in the perfect cell. An initial-state shift has no hole, and is that of the depth of r²SCAN's 1s level, for the metals too. A shift with the hole comes from the cost in total energy of taking an electron from one atom's O 1s, In 3d, Ga 2p or Zn 2p shell and out of the cell, while the valence electrons relax, without spin, and the atoms and the other core electrons are held. That cost less the 1s level's depth is set against its mean over eight O, or two atoms of that metal, drawn at random from the perfect cell, and the difference is added to the initial-state shift. A defect's cell is aligned with the perfect one on the levels of the half of the atoms that lie furthest from the defect. The atoms described are any hydroxyl's O, the nearest metal to any H on metal and, where electrons are trapped, the nearby metal or pair of metals whose spheres gain most s electrons in r²SCAN. Beside an H, those must also match the metals that hold the electrons in our DFT code. If that leaves no O or no metal, the most changed one is added, which is that within 4 Å whose 1s level the defect moves most, up or down. In, Ga and Zn count as bonded to O within 2.65, 2.35 and 2.5 Å, and to H within 2.45, 2.2 and 2.25, and H to O within 1.3.", "film's_making": "The film is modelled by 8 cubic, periodic and stoichiometric cells of 171 atoms, with no surface and no hydrogen of their own. A learned potential cooled each from a melt, at 10 K/ps from 1,900 to 700 K, at no pressure. r²SCAN relaxed the cells to zero pressure, though a cube keeps a shear stress of about 1 GPa, and aged them: it put a vacancy (neutral, and +2) or a proton at each O, or a hydride beside each metal atom, relaxed, undid that and relaxed again, and kept any form that was over 0.04 eV lower with no O–O or metal–metal bond. A wider search can still find lower ones. A sputtered or ALD film isn't made so, and its structure may differ.", "known_errors": "An initial-state shift can have the wrong sign beside a defect: in our first 450 or so defects, r²SCAN's hole added 0.4 to 1.0 eV at a hydroxyl, and took 0.3 to 1.0 eV from a metal with trapped electrons, 0.2 ± 0.1 from a hydride's metal and 0.1 ± 0.2 from an O beside a vacancy. Beside a charged defect that was alone, with no free carriers, the shifts would be roughly 0.2 eV higher for each positive charge and lower for each negative one, which can be 100% of them, and that isn't added. The few drawn atoms leave the zero of the shifts with a hole unsure by about 0.04 eV, or 8% of a shift of 0.5 eV. In five defects' cells, a cutoff of 600 eV or four k-points moved r²SCAN's shifts by at most 0.01 eV, or 2% of their mean size. Between gases, such shifts were within about 5% of those of PySCF with all electrons, though each metal had only two or three gases. No larger cell was tried, and no second code has repeated a film.", "lab_check": "Against hydroxyls' measured O 1s shifts in eight crystalline hydroxides and oxyhydroxides, r²SCAN's were 14% (0.16 eV) off on average, mostly too small, which passes our bar of 25%. LAK's and HSE06's were 12% off. In amorphous InGaZnO₄, ZnGa₂O₄ and ZnAl₂O₄, seven separations of O 1s from a metal's line, less the same in that metal's own oxide, were 92% (0.23 eV) off in r²SCAN, which misses that bar, though the sources themselves scatter by 0.1 to 0.3 eV. The shifts of metal–metal bonds in GaSe and InSe had the right sign and were 33% too small, but are too few for a test. No shift at a vacancy or a hydride was checked.", "series": "XPS shifts: oxygen vacancies in amorphous In–Ga–Zn oxide (In:Ga:Zn = 1:2:1)", "cell": {"name": "cell 2, site 98", "atoms_with_no_defect": "In18 Ga36 Zn18 O99", "side_Å": 12.88, "film's_density_g/cm³": 5.66}, "charge": "0", "metals_about_the_vacant_site_in_the_perfect_film": "InGa2", "atoms_within_4_Å_of_the_defect_or_described_below,_by_their_numbers_in_this_cell,_xyz_in_Å": "the vacant site: 0.00 0.00 0.00; Ga 20: -1.27 -0.61 -0.26; In 15: 1.32 -1.13 -0.07; O 95: 0.98 1.81 -1.13; O 82: -2.57 0.74 0.08; Ga 49: 0.81 2.70 0.50; O 144: -1.76 -1.02 -2.03; O 163: -1.69 -2.31 0.60; O 145: -0.66 -0.82 2.74; O 87: 1.21 1.79 2.05; O 106: 0.87 -2.42 -1.89; O 150: 2.66 -0.68 1.70; O 111: 1.08 -2.84 1.25; Zn 67: -0.05 1.88 -2.73; Ga 44: -0.25 -1.51 -2.99; O 99: -0.96 3.17 0.63; Zn 69: -2.16 2.55 -0.80; Ga 41: -0.51 -2.61 2.20; O 81: 0.36 0.13 -3.69; O 153: 3.32 -1.63 -0.57; Ga 40: 2.83 0.90 2.48; O 158: -1.99 1.97 -2.85", "about_this_form": ["The perfect film here is a lower form of the cell, to which the search for this defect led, though the drawn atoms are the first form's."], "atoms": [{"line": "O 1s of atom 106", "is": "the most changed O within 4 Å", "neighbours_(and_how_many_O_each_metal_has)": "Ga at 1.81 Å (4 O), Zn at 1.95 Å (4 O), In at 2.28 Å (4 O)", "from_the_defect_Å": 3.19, "in_the_perfect_film": "Ga at 1.83 Å (4 O), Zn at 1.99 Å (4 O), In at 2.13 Å (5 O)", "moved_from_there_Å": 0.16, "initial-state_shift_in_r²SCAN_eV": -0.77, "of_which_the_change_from_the_perfect_film_eV": -0.48, "shift_with_the_hole_eV": {"r²SCAN": -0.86, "LAK": -0.86, "HSE06": -0.94}}, {"line": "In 3d of atom 15", "is": "a metal with a share of the trapped electrons", "neighbours": "O at 2.12, 2.17, 2.26 and 2.28 Å; nearest metal Ga at 2.64 Å", "from_the_defect_Å": 1.74, "in_the_perfect_film": "O at 2.06, 2.06, 2.09, 2.13 and 2.19 Å; nearest metal Ga at 3.25 Å", "moved_from_there_Å": 0.3, "s_electrons_gained_in_r²SCAN": 0.12, "initial-state_shift_in_r²SCAN_eV": -0.07, "of_which_the_change_from_the_perfect_film_eV": 0.01, "shift_with_the_hole_eV": {"r²SCAN": -0.54, "LAK": -0.56, "HSE06": -0.62}}, {"line": "Ga 2p of atom 20", "is": "a metal with a share of the trapped electrons", "neighbours": "O at 1.89, 1.91 and 1.95 Å; nearest metal In at 2.64 Å", "from_the_defect_Å": 1.43, "in_the_perfect_film": "O at 1.84, 1.84, 1.84 and 1.87 Å; nearest metal Ga at 3.08 Å", "moved_from_there_Å": 0.42, "s_electrons_gained_in_r²SCAN": 0.1, "initial-state_shift_in_r²SCAN_eV": 0.1, "of_which_the_change_from_the_perfect_film_eV": 0.06, "shift_with_the_hole_eV": {"r²SCAN": -0.47, "LAK": -0.51, "HSE06": -0.49}}], "other_atoms_within_4_Å": {"columns": "the atom (and its neighbours), its distance from the defect in Å, its initial-state shift in r²SCAN, and the change in that from the perfect film, in eV", "rows": ["O 95 (GaZn2) 2.35 -0.14 0.26", "O 82 (Ga2Zn) 2.68 0.26 0.13", "Ga 49 (4 O) 2.86 -0.01 0.41", "O 144 (Ga2Zn) 2.87 -0.28 -0.25", "O 163 (Ga3Zn) 2.93 0.27 -0.20", "O 145 (Ga3) 2.93 -0.22 -0.06", "O 87 (InGa2) 2.97 -0.10 -0.04", "O 150 (In2Ga) 3.23 -0.69 -0.19", "O 111 (In2GaZn) 3.28 -0.04 -0.26", "Zn 67 (4 O) 3.31 0.07 0.12", "Ga 44 (4 O) 3.36 -0.15 -0.25", "O 99 (GaZn2) 3.37 -0.07 0.22", "Zn 69 (4 O) 3.43 0.22 0.08", "Ga 41 (5 O) 3.45 -0.01 -0.12", "O 81 (InGaZn2) 3.71 0.35 -0.09", "O 153 (In2Ga) 3.74 -0.29 -0.23", "Ga 40 (4 O) 3.87 -0.10 0.06", "O 158 (GaZn3) 3.99 0.08 -0.08"]}, "initial-state_shifts_in_r²SCAN_of_the_cell's_98_O": {"mean_change_from_the_perfect_film_of_the_13_within_4_Å_eV": -0.1, "greatest_eV": {"here": 0.71, "at_the_same_sites_in_the_perfect_film": 0.82}, "number_over_+0.8_eV": {"here": 0, "at_the_same_sites_in_the_perfect_film": 1}}, "mean_seconds_for_one_hole_on_16_vCPUs,_with_the_last_two_starting_from_r²SCAN's_orbitals": {"the start in PBEsol": 281, "r²SCAN": 447, "LAK": 503, "HSE06": 2517}, "run_times": ["r²SCAN ground state, with core levels and field gradients, in VASP, 2 runs (170 to 171 atoms): 732 to 1,595 s each on 16 vCPUs (AMD EPYC, Intel Xeon).", "single points with a core hole in r²SCAN, then LAK, then HSE06, in VASP, 3 runs (170 atoms): 3,224 to 4,034 s each on 16 vCPUs (AMD EPYC, Intel Xeon).", "LAK ground state, with core levels and field gradients, in VASP (170 atoms): 806 s on 16 vCPUs (AMD EPYC).", "HSE06 ground state, with core levels and field gradients, in VASP (170 atoms): 3,135 s on 16 vCPUs (Intel Xeon)."]}